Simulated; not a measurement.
{"formula": "RhPdPtSn", "space_group": "F-43m", "property": "Mössbauer parameters", "of": {"nucleus": "119Sn"}, "method": {"name": "r²SCAN", "program": "dft", "known_error": "In our tests its isomer shifts missed 27 measured ones by 0.12 mm/s on average, and its splittings were typically a quarter off, and too large for tin(II)."}, "notes": ["The parameters are for atoms at rest. Velocities are for the γ ray of 23.87 keV.", "The isomer shift is against CaSnO₃ or SnO₂, from the density at the nucleus by a straight line that is fitted to the measured shifts of 27 sites. How well it ranks similar crystals hasn't been tested.", "The values leave out spin–orbit coupling."], "structure": {"cell": {"a": 6.335}, "sites": [["Rh", "4a", 0, 0, 0], ["Pd", "4c", 0.25, 0.25, 0.25], ["Pt", "4b", 0.5, 0.5, 0.5], ["Sn", "4d", 0.75, 0.75, 0.75]], "relaxed_in": "r²SCAN", "starting_structure": "a calculated one from the Alexandria database"}, "values": {"sites": {"Sn": {"isomer_shift_mm_per_s": 1.33, "quadrupole_splitting_mm_per_s": 0}}}, "ground_state": {"method": "r²SCAN", "program": "dft", "energy_above_hull_meV_per_atom": 91, "magnetic_order": "none"}, "notes_on_the_results": {"notes": ["By Löwdin's projections, Sn's valence shell holds 1.33 s and 2.66 p electrons. These counts move charge from anions to cations, so they compare only between sites with like neighbours, and to about 0.03 electron. In a few test crystals an s electron was worth about +3.6 mm/s of shift, and a p electron −0.4."]}, "run_times": {"this_property": ["r²SCAN single point with electric field gradients, 2 runs (4 atoms): 32 s (18×18×18 k-mesh) and 64 s (25×25×25 k-mesh) on 4 vCPUs (Intel Xeon).", "r²SCAN single point (4 atoms, 15×15×15 k-mesh): 25 s on 4 vCPUs (Intel Xeon).", "Together these used 8.1 vCPU-minutes."]}}